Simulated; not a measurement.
{"formula": "YInO3", "space_group": "P6_3cm", "property": "point defect", "of": {"defect": "In on Y's site", "site": ["Y", "4b", "1/3", "2/3", 0.0356]}, "method": {"name": "HSE06 supercell at one k-point, with the atoms relaxed from where r²SCAN left them after a search in PBEsol, and corrected for its size, with r²SCAN's changes of energy in a larger supercell of 210 atoms", "program": "VASP 6.6.1, with our DFT code for the band gap and the permittivities, and pydefect 0.10.1 for the correction", "known_error": "This sort of defect wasn't checked systematically, but donors' levels deeper than 0.1 eV were 0.3 eV from measured ones on average, and anion vacancies' 0.5 eV; it binds localised holes less deeply than our study in r²SCAN, by up to 2 eV in the widest gaps; those tests had no larger supercell and no relaxation in the hybrid."}, "notes": ["An electron that might trap itself beside it wasn't sought. An element's sites are numbered in the order in which the structure lists them.", "The remaining notes are on the crystal's structure and ground state.", "The gap in r²SCAN is typically 20 to 30% too narrow, by our tests."], "caution": "Some of these results are doubtful; see the notes after them.", "structure": {"cell": {"a": 6.288, "c": 12.27}, "sites": [["Y", "2a", 0, 0, 0], ["Y", "4b", "1/3", "2/3", 0.0356], ["In", "6c", 0.3334, 0, 0.2702], ["O", "2a", 0, 0, 0.3022], ["O", "4b", "1/3", "2/3", 0.2422], ["O", "6c", 0.3059, 0, 0.0991], ["O", "6c", 0.3622, 0, 0.4397]], "relaxed_in": "r²SCAN", "starting_structure": "a measured one from the Crystallography Open Database"}, "values": {"stable_charges": null, "transition_levels": null}, "ground_state": {"method": "r²SCAN", "program": "our DFT code", "energy_above_hull_meV_per_atom": 4, "magnetic_order": "none"}, "notes_on_the_results": {"notes": ["Charges from +4 to −2 were calculated, in a supercell of 90 atoms whose images lie 10.9 Å apart. There, at one mean-value k-point, away from Γ, VASP relaxed 62 defect structures with PBEsol, and then, with r²SCAN, the best at each charge that the defect held. A relaxation stops, often at its first step in the second functional, once it is predicted to gain under 4 meV more in the first or 8 meV in the second, and that gain is counted. One that runs out of steps may have up to 50 meV left. The size correction (after Kumagai and Oba) uses a static permittivity of 12.5 to 12.7 by axis. Each of two sites of Y had its own search through the charges. The numbers here are for the site Y2, on which the defect costs least in r²SCAN, to within 0.1 eV, in mid-gap.", "VASP then relaxed the perfect cell and three of the defect's structures in HSE06, on the same lattice. The perfect cell's atoms moved by up to 0.01 Å, which gained 0.01 eV, and the defect's structures were given the same moves beforehand. The valence-band top is the perfect cell's highest level, moved by r²SCAN's step from its k-point to the true top. The gap of 3.59 eV is HSE06's by our DFT code on r²SCAN's structure, plus the 0.02 eV by which relaxing widened it at the cell's k-point.", "With r²SCAN, VASP also relaxed the states that are stable or nearly so in a larger supercell, of 210 atoms whose images lie 13.8 Å apart, and corrected them likewise. That changed their energies by −0.05 eV at +2, −0.02 eV at +1 and −0.03 eV at 0. HSE06 wasn't run in that cell, and its energies at those charges are given the same changes.", "Its levels in HSE06 aren't settled, since the study in r²SCAN, with self-interaction taken out, traps a hole on it, and the hybrid binds it less than that study does, and by under 0.6 eV if at all, starting from a structure from that study.", "Counting from the valence-band top, the study from r²SCAN's energies, in HSE06's gap of 3.57 eV on r²SCAN's structure, has (+2/+1) unsettled at 0.03 eV; (+1/0) at 0.61 eV. That study's energy at a charge of +1 isn't plain r²SCAN's, whose self-interaction tends to spread a carrier. The trapped hole's energy is taken from its orbital, as calculated in the same structure without that carrier.", "These further numbers aren't settled. By HSE06's own states, at +2, +1 and 0, the metastable (+1/0) lies 0.14 eV above the valence-band top, and (+2/0) lies 0.46 eV above the valence-band top.", "The remaining notes are on the crystal's structure and ground state.", "Learned potentials relaxed some other structures of this formula and put them higher, and DFT didn't calculate them, so one may still be lower."]}, "run_times": {"this_property": ["Our DFT code, r²SCAN single point (30 atoms, 32 k-points): 22 s on 4 vCPUs (Intel Xeon 6975P-C).", "Our DFT code, HSE06 single point with band energies (30 atoms, 32 k-points, bands at 3 k-points): 97 s on 16 vCPUs (AMD EPYC).", "Our DFT code, r²SCAN single point with band energies (30 atoms, 75 k-points, bands at 4 k-points): 42 s on 4 vCPUs (Intel Xeon Platinum 8488C).", "Our DFT code, r²SCAN DFPT Γ-point phonons, permittivity and Born charges with their ground state (30 atoms, 75 k-points, further k-points of its own for the field's response): 14 min on 4 vCPUs (Intel Xeon Platinum 8375C).", "pydefect, finite-size charge corrections, 76 runs: 2 to 7 s each on 4 vCPUs, summing to 3.6 min.", "Its runs, timed or not, include those on the perfect crystal, and the semilocal search for the defect's structures."]}}